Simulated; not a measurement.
{"formula": "Ba7Rh(BO3)6", "space_group": "R-3", "property": "relaxed structure and formation energy", "method": {"name": "r²SCAN", "program": "dft", "known_error": "On oxides and halides in our tests, it missed measured formation enthalpies by 0.07 eV per atom and volumes by 1% on average. Its competing phases and elements may have used any of our builds. Put on one zero, their energies agreed within 0.13 meV per atom in nine of ten, but about one magnetic run in fifty ended in another state."}, "notes": ["A learned potential took the relaxation's first steps, and DFT finished it. No distortion of lower symmetry was looked for, except any that an order of spins or orbitals brings, so the crystal may be unstable against one.", "The hull is built from a list of measured and predicted phases of these elements, in the same method. Most of those were relaxed by a learned potential and then loosely by DFT, which in a few left the potential's cell as it was.", "In our tests the cohesive energies of 22 transition metals missed by 0.4 eV per atom on average, and a compound carries its elements' errors in proportion.", "A label such as Ba1 counts that element's sites, in the structure's order.", "The formation energy is relative to bcc Ba, fcc Rh, α-rhombohedral B and O₂ molecules.", "Our list of phases has no other structure of this formula, so none was compared.", "The calculation leaves out spin–orbit coupling, which is strong on Rh, and can change or remove the moments, and with them the order and any gap.", "r²SCAN can choose the wrong magnetic order, or give one to a crystal that really has none."], "caution": "Some of these results are doubtful; see the notes after them.", "values": {"formation_energy_eV_per_atom": -2.805, "energy_above_hull_meV_per_atom": 0, "cohesive_energy_eV_per_atom": 6.18, "band_gap_eV": 0.45, "gap_is_direct": false, "least_direct_gap_eV": 0.46, "density_g_per_cm3": 5.01, "volume_Å3_per_atom": 14.67, "magnetic_order": "ferromagnetic", "kind_of_order_is_decided_in_this_method": false, "net_moment_μB_per_formula_unit": 1.0, "dimensions_of_bonding": 3, "is_polar": false, "nearest_neighbours_Å": {"B–O": 1.36, "Rh–O": 2.03, "Ba–O": 2.64}, "neighbours": {"Ba1": "6 O at 2.64 Å [BaO₆ octahedron, angles 83 to 97°]", "Ba2": "8 O at 2.65 to 3.04 Å [1 more O at 3.18 Å]", "Rh": "6 O at 2.03 Å [RhO₆ octahedron, angles 83 to 97°]", "B": "3 O (1 at 1.36, 1 at 1.37 and 1 at 1.42 Å)", "O1": "1 B at 1.37 Å and 4 Ba at 2.79 to 3.04 Å", "O2": "1 B at 1.42 Å, 1 Rh at 2.03 Å (B–O–Rh 137°) and 2 Ba at 2.74 and 2.84 Å", "O3": "1 B at 1.36 Å and 3 Ba (1 at 2.64, 1 at 2.65 and 1 at 2.66 Å)"}, "shortest_distances_of_other_pairs_Å": {"Ba–B": 3.12, "Ba–Rh": 3.64}, "lowest_mixture_of_other_formulas": [{"formula": "Ba3(BO3)2", "space_group": "C2/c", "share_of_atoms": 0.688, "formation_energy_eV_per_atom": -3.026, "structure_is_from": "our own calculations"}, {"formula": "BaB2O4", "space_group": "P2_1/c", "share_of_atoms": 0.219, "formation_energy_eV_per_atom": -2.903, "structure_is_from": "our own calculations"}, {"formula": "RhO2", "space_group": "P4_2/mnm", "share_of_atoms": 0.094, "formation_energy_eV_per_atom": -0.956, "structure_is_from": "the Materials Project"}], "energy_above_that_mixture_meV_per_atom": 0}, "structure": {"cell": {"a": 13.04, "c": 9.56}, "sites": [["Ba", "3a", 0, 0, 0], ["Ba", "18f", 0.0374, 0.4688, 0.2999], ["Rh", "3b", 0, 0, 0.5], ["B", "18f", 0.0575, 0.1885, 0.2538], ["O", "18f", 0.0086, 0.2535, 0.2058], ["O", "18f", 0.0313, 0.1474, 0.3937], ["O", "18f", 0.035, 0.8653, 0.1772]], "relaxed_in": "r²SCAN", "before_relaxation": {"source": "a guess, made by putting other elements into another crystal's structure, and relaxing or resizing it with learned potentials", "space_group": "R-3", "cell": {"a": 13.033, "c": 9.564}, "sites": [["Ba", "3a", 0, 0, 0], ["Ba", "18f", 0.0386, 0.4689, 0.2998], ["Rh", "3b", 0, 0, 0.5], ["B", "18f", 0.0558, 0.1897, 0.2537], ["O", "18f", 0.0068, 0.2536, 0.2017], ["O", "18f", 0.0294, 0.15, 0.3926], ["O", "18f", 0.0374, 0.8666, 0.1777]]}}, "notes_on_the_results": {"notes": ["Another state ties with parallel spins, which are shown by convention.", "Through its 6 O, Ba1 shares corners with 12 Ba (Ba–O–Ba 107 to 135°) and 6 B. Through its 8 O, Ba2 shares edges with 7 Ba, 1 Rh and 2 B, and corners with 4 Ba and 4 B. Through its 6 O, Rh shares edges with 6 Ba, and corners with 6 B. Through its 3 O, B shares edges with 2 Ba, and corners with 5 Ba and 1 Rh.", "The BaB₂O₄ in the mixture lies 8 meV per atom below a measured form, which is in space group R3c (COD 2015570).", "The relaxed crystal is itself among the listed phases, one built by analogy with a form of Ba₇SnB₆O₁₈.", "The magnetic order is undecided, since the lowest states are too close to rank with confidence. The spins lie 8.1 Å or more apart and hardly couple, so they would be paramagnetic at all but the lowest temperatures.", "A distortion to a lower symmetry strains the crystal by up to 0.7% and shifts atoms by up to 0.05 Å, which is averaged out in the structure that is given. Before that averaging, Rh has 6 O (2 at 2.00, 2 at 2.01 and 2 at 2.07 Å).", "The band gap is indirect, from the zone-boundary point k = (0.5, 0, 0.5) to a point near k = (1, −0.87, 0.15). Both edges of the gap belong to the minority spin. The least direct gap within one spin lies at the zone-boundary point k = (0.5, 0, 0.5). Here k is in the reciprocal axes of the conventional cell.", "Without a U, the gap in r²SCAN of a compound with moments on an open d shell can be several times too narrow."]}, "run_times": {"relaxation_and_ground_state": ["The learned potential PET-MAD, first guess at the structure, which DFT may not use (32 atoms): 12 s on 4 vCPUs (AMD EPYC).", "r²SCAN single point, 6 runs (spin-polarised): from 12 s (32 atoms, 3×3×3 k-mesh, light settings) to 66 s (32 atoms, 6×6×6 k-mesh) on 16 vCPUs (AMD EPYC), summing to 3.2 min.", "r²SCAN relaxation (32 atoms, 100 k-points, spin-polarised, 10 steps): 3.4 min on 16 vCPUs (AMD EPYC).", "r²SCAN single point, 18 runs: from 9 s (32 atoms, 54 k-points, light settings) to 2.6 min (64 atoms, 64 k-points, spin-polarised) on 16 vCPUs (AMD EPYC), summing to 12 min.", "r²SCAN relaxation, 3 runs (spin-polarised): from 95 s (32 atoms, 48 k-points, 9 steps) to 2.1 min (64 atoms, 24 k-points, 7 steps) on 16 vCPUs (AMD EPYC), summing to 5.7 min.", "r²SCAN single point with band energies, 2 runs (32 atoms, 96 k-points, spin-polarised): 53 s (bands at 54 k-points) and 1.8 min (bands at 197 k-points) on 16 vCPUs (AMD EPYC).", "r²SCAN single point, 2 runs (32 atoms, 96 k-points, spin-polarised): 47 to 60 s each on 16 vCPUs (AMD EPYC).", "Together these used 7.7 vCPU-hours."]}}